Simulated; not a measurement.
{"formula": "SrAgScS3", "space_group": "P2_1/m", "property": "orbital make-up of the electronic states", "method": {"name": "r²SCAN, with Löwdin's projections of the states", "program": "our DFT code", "known_error": "In our tests on 61 crystals, our DFT code and VASP agreed within 0.05 eV on a centre and 1 point on a share nine times in ten, but another choice of orbitals often changes a share by 10 to 60% of itself, and typically moves a centre by 0.1 eV, or by 0.3 for an early metal's d and 0.7 for a metal's p."}, "notes": ["Our DFT code projects the states on free atoms' orbitals, made orthogonal by Löwdin's method, and our own script averages over energy, so counts and shares are approximate.", "A shell's centre is the mean energy of the middle 80% of its filled states, over all its element's atoms, and its marks are the means around their 10% and 90% points. Its count includes its share of the bonds, so a formally empty shell has one too.", "Energies are from the valence-band top, and states are counted down to −12 eV, or −17 for Sc 3d and S 3p. A shell may have gaps between its marks, so its centre is a mean and needn't be a level. Weight in a distant band can pull a mark far out, and the centre too.", "The shares of the highest filled and the lowest empty state are means over any states that are degenerate with them. Those within 0.3 eV can differ, since a flatter band nearby can outweigh that state.", "The rest of the states lies in shells that aren't named, such as most elements' outer s, or in no orbital, as between the atoms. Most metals' empty p shells aren't projected on, so their neighbours' counts and shares take in part of that weight.", "The empty d shell of Sr is projected on for the shares, and not for the counts.", "The d shells of Sr and Sc are wide enough to take in part of the neighbours' states, so their weight in the filled states can be too high.", "The remaining notes are on the crystal's structure and ground state.", "r²SCAN puts Cu's and Ag's filled d levels too high, so such a compound's gap is typically 0.6 to 1.1 eV too narrow, and can close."], "values": {"filled_shells": {"Ag 4d": {"electrons_per_atom": 9.7, "centre_eV": -4.21, "lower_mark_eV": -5.3, "upper_mark_eV": -1.9}, "Sc 3d": {"electrons_per_atom": 1.6, "centre_eV": null, "lower_mark_eV": null, "upper_mark_eV": -1.5}, "S 3p": {"electrons_per_atom": 5.0, "centre_eV": -2.72, "lower_mark_eV": -4.7, "upper_mark_eV": -1.1}}, "shares_within_0.3_eV_of_the_valence_band_top_percent": {"S 3p": 70, "Ag 4d": 23, "Sc 3d": 3, "Sr 4d": 3, "the rest": 2}, "shares_within_0.3_eV_of_the_conduction_band_bottom_percent": {"Sc 3d": 63, "Sr 4d": 21, "S 3p": 6, "Ag 4d": 1, "the rest": 9}, "shares_of_the_highest_filled_state_percent": {"S 3p": 74, "Ag 4d": 21, "Sr 4d": 2, "Sc 3d": 2, "the rest": 1}, "shares_of_the_lowest_empty_state_percent": {"Sc 3d": 61, "Sr 4d": 25, "S 3p": 4, "the rest": 9}}, "structure": {"cell": {"a": 7.842, "b": 3.927, "c": 8.855, "beta": 106.18}, "sites": [["Ag", "2e", 0.1014, 0.25, 0.091], ["Sr", "2e", 0.2164, 0.25, 0.7491], ["Sc", "2e", 0.6764, 0.25, 0.6573], ["S", "2e", 0.1045, 0.25, 0.3717], ["S", "2e", 0.5519, 0.25, 0.3556], ["S", "2e", 0.7226, 0.25, 0.9664]], "relaxed_in": "r²SCAN", "starting_structure": "a calculated one from the Alexandria database"}, "ground_state": {"method": "r²SCAN", "program": "our DFT code", "energy_above_hull_meV_per_atom": 45, "magnetic_order": "none"}, "notes_on_the_results": {"notes": ["Part of Sc 3d lies far down, among the s bands, which pull its lower mark down to −9.3 eV, and can pull its centre too, which comes out at −3.14 eV, so neither is given as a value."]}, "run_times": {"this_property": ["Our DFT code, r²SCAN single point with density of states, 2 runs (12 atoms, 84 k-points, 784-point k-mesh for the density of states): 26 to 32 s each on 16 vCPUs (AMD EPYC).", "Of these, the runs added for the analysis of the shells (methods run: r²SCAN) used 8.5 vCPU-minutes.", "Of these, the runs added for the analysis of the band edges (methods run: r²SCAN) used 6.9 vCPU-minutes.", "A calculation may also rest on runs that weren't added for it."]}}